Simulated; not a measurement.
{"property": "adsorption energy", "adsorbate": "SiH3(NMe2)", "adsorbate_name": "(dimethylamino)silane", "adsorbate_formula": "C2H9NSi", "surface": "θ-TaN(0001), with a full layer of NH in the places of the next N", "series": ["Adsorption of the dimethylaminosilanes on θ-TaN(0001), with a full layer of NH in the places of the next N, changing the number of amino groups", "Adsorption of the monoaminosilanes on θ-TaN(0001), with a full layer of NH in the places of the next N, changing the amino group", "Adsorption of SiH3(NMe2) on NHx-ended nitrides, changing the nitride"], "definition": "The energy of the slab with one adsorbate, less those of the relaxed clean slab and the free adsorbate, so that a negative one means binding. It has no zero-point, thermal or spin–orbit term.", "method": "Plane-wave PAW DFT, with a dipole correction and Gaussian smearing of 0.2 eV, extrapolated to none. r²SCAN+rVV10 relaxed the slabs at a cutoff of 570 eV with a shifted 2×2 mesh, and their energies are single points with a shifted 3×3 mesh. rev-vdW-DF2 and vdW-DF2 each relaxed the lowest structure and its references again, with no search of its own (so a looser form may be lower in it) and with the slab scaled to its own lattice, at 510 eV (570 for vdW-DF2). The free adsorbate is in a box, at Γ with 0.01 eV of smearing, relaxed from a conformer that the learned potential OrbMol chose. The DFT code's cutoffs are the middle of a smooth edge, and its single points have its search for lower electronic states. The slab's runs have no spin.", "slab": "The slab was cut from the bulk crystal, with 7 atomic layers, and Ta outermost on both sides. The lowest 3 are held at the bulk's places. Its cell has 48 Ta, 48 N and 12 H, and one adsorbate on one side, which is 1.12 per nm².", "search": "The learned potential PET-MAD with D3 and another learned potential proposed poses from 240 starts and 48 further moves. DFT took a few steps in 10 trials, and went on to relax 4. The search was for the whole molecule, and didn't look for its reactions, whose products may lie much lower. Starts were put in contact, so a barrier may lie between the gas and a structure here.", "known_errors": "This sort of face wasn't checked against measurements. On others r²SCAN+rVV10 mostly bound small adsorbates too strongly, with mean errors of 23% for atoms, radicals and CO on bare metals, 31% for other molecules there and 41% on bare conducting compounds. Against the RPA on its own structures, on Cu, Ru, Mo and TiN, r²SCAN+rVV10 bound molecules more strongly by 0.42 eV on average (44%, in 38 cases), and atoms and radicals by 0.45 eV (12%, in 17). rev-vdW-DF2 did so by 21% and 13%. In 70 random cases, two searches that were at least as thorough as this one differed by over 0.05 eV in five (by up to 1.2 eV, or about 50%), and in a sixth only one of them found a minimum with the molecule whole. So a lower structure is missed in a few per cent or more. In 25 cases, 1.3 to 2 times the area moved the energy by 0.02 eV on average (1%), and 0.19 at most. On ten metallic faces two more held layers moved CO's and O's energies by 0.06 eV on average (2%), and by 0.13 at most.", "notes": ["θ-TaN has the structure of WC, and isn't the usual hexagonal phase, ε. Barrier films are mostly cubic or amorphous. The full, ordered layer is an idealised ending."], "adsorption_energy_eV": {"r²SCAN+rVV10": -0.49, "rev-vdW-DF2": -0.45, "vdW-DF2": -0.47}, "agreement": "The 3 functionals agree on the sign. They span 0.04 eV, or 8% of r²SCAN+rVV10's value.", "in_r²SCAN+rVV10": {"geometry": {"about": "A bond here is a distance within 0.4 Å of the sum of two covalent radii, or 0.3 Å with H.", "binding": "No atom of it is within bonding distance of the surface. It accepts 1 hydrogen bond.", "hydrogen_bonds_ang": [{"surface N–H···N": 2.2}], "height_of_its_lowest_N_over_the_outermost_N_ang": 3.21, "its_most_changed_bonds_free_and_adsorbed_ang": {"Si–H": [[1.483, 1.495], [1.496, 1.486], [1.483, 1.485]]}, "largest_move_in_the_slab_but_for_H_ang": {"N": 0.01}, "shortest_distance_to_its_periodic_images_ang": 5.57}, "parts_of_the_energy_eV": {"straining_the_slab": 0.0, "straining_the_adsorbate": 0.0, "between_its_periodic_images_without_the_slab": -0.01, "joining_the_two_in_those_shapes": -0.48}, "rVV10's_term_within_the_whole_eV": -0.35, "bader_charges_e": {"net_on_the_adsorbate's_atoms": 0.01, "at_its_closest_bonds_before_and_after": {"surface H (which had bonds to 1 N)": [0.35, 0.4], "adsorbate N (which had bonds to 2 C and 1 Si)": [-1.54, -1.54]}}, "dipole_of_the_free_adsorbate_debye": 1.03, "work_function_clean_and_covered_eV": [2.97, 2.87], "other_relaxed_structures": [{"binding": "No atom of it is within bonding distance of the surface, and it has no ordinary hydrogen bond.", "energy_from_the_same_zero_eV": -0.48}], "structure": {"about": "In Å, from the slab's nearest atom, with z along the outward normal.", "cell_ang": [[10.15, 0.0, 0.0], [-5.075, 8.79, 0.0], [0.0, 0.0, 32.0]], "adsorbate": ["Si 3.93 0.64 2.59", "H 4.20 0.48 4.05", "H 5.07 1.41 2.01", "H 3.84 -0.72 2.00", "C 2.40 2.92 2.36", "N 2.48 1.48 2.20", "C 1.19 0.83 2.36", "H 2.10 3.23 3.37", "H 1.67 3.33 1.65", "H 3.37 3.38 2.14", "H 0.79 0.93 3.38", "H 0.47 1.26 1.66", "H 1.28 -0.24 2.13"], "nearest_atoms_of_the_slab": ["H 0.00 0.00 0.00", "H 2.56 4.45 0.00", "H 2.56 1.48 0.00", "H -0.02 2.98 0.01", "H 5.11 0.02 0.00", "H 2.56 -1.43 0.01", "H 5.09 2.95 0.01", "N 0.00 0.02 -1.01", "N 2.54 4.43 -1.01", "N 0.00 2.96 -1.00", "H 5.08 -2.89 0.01", "N 2.54 1.49 -1.01", "H 7.61 1.49 0.01", "N 5.08 0.02 -1.01", "N 2.54 -1.44 -1.01", "N 5.08 2.95 -1.01", "H 0.01 -2.90 0.01"]}}, "as_the_other_functionals_relaxed_it": {"rev-vdW-DF2": {"lattice_longer_by_percent": 0.3, "distance_from_its_Si_to_H_ang": 2.96}, "vdW-DF2": {"lattice_longer_by_percent": 2.7, "distance_from_its_H_to_H_ang": 2.27}}, "orbital_levels_from_the_vacuum_eV": {"about": "An empty level within 1.2 eV of the vacuum is left out.", "r²SCAN+rVV10": {"free_adsorbate": {"highest_filled": -5.36}}}, "runs_below": "They are those on the slab with its adsorbate, and any that ran out of memory. The references' had like inputs, and are left out with their warnings. The first steps were stopped after six on purpose, which the DFT code can call a failure.", "run_times": ["relaxations with a learned potential, and not DFT (121 atoms): 14 s on one shared H100.", "search for poses with the learned potential PET-MAD-S 1.6.0 and D3 (121 atoms): 1,553 s on 16 vCPUs (AMD EPYC).", "r²SCAN+rVV10 first steps from several poses in the DFT code, 3 runs (121 atoms): 988 to 1,564 s each on 8 vCPUs (AMD EPYC).", "r²SCAN+rVV10 relaxation, 2 runs (121 atoms): 168 s each on 8 vCPUs (AMD EPYC).", "run in the DFT code that needed more memory, 2 runs: 1,282 to 1,486 s each on 8 vCPUs (AMD EPYC).", "r²SCAN+rVV10 single point (121 atoms): 744 s on 16 vCPUs (AMD EPYC).", "r²SCAN+rVV10 single point, 3 runs (121 atoms): 1,171 to 1,236 s each on 8 vCPUs (AMD EPYC).", "rev-vdW-DF2 relaxation (121 atoms): 549 s on 8 vCPUs (Intel Xeon).", "rev-vdW-DF2 single point (121 atoms): 280 s on 8 vCPUs (AMD EPYC).", "vdW-DF2 relaxation (121 atoms): 1,116 s on 8 vCPUs (AMD EPYC).", "vdW-DF2 single point (121 atoms): 395 s on 8 vCPUs (AMD EPYC)."]}